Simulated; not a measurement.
{"formula": "ScCu5Al2", "space_group": "P4/mmm", "property": "optical response and colour of a metal", "method": {"name": "r²SCAN", "program": "dft", "known_error": "In our tests on 21 metals, its reflectance near 633 nm missed the measured one by 4 percentage points in the median, but by 19 to 28 in copper, TiN and AuAl₂, and in an earlier test by 38 in VN."}, "notes": ["The spectrum is that of independent particles, without local fields or spin–orbit coupling. The free electrons' damping isn't calculated, but taken as 0.1 eV. The transitions between bands are smeared by 0.1 eV, and their lifetimes, which would smooth peaks and dips, are left out.", "A reflectance is a flat surface's at normal incidence, and the colour is that of its mirror reflection in daylight. They and ε are means over polarisations. The film is free-standing and has that mean ε, and the sunlight is AM1.5G. The sphere is far smaller than the wavelength, and a value for a range is a mean over photon energy. The dip is the lowest clear local minimum from 390 to 750 nm, and its place is only rough.", "r²SCAN puts the filled d bands of Cu too high, so any transitions from them begin too low, in a true metal by some tenths of an eV.", "The lowest plasmon is taken as the first energy at which ε₁ rises through zero with an ε₂ under 2, or under 5 if that zero is sharp. The strongest peak of energy loss can lie far higher. Over 8 eV ε₁ often grazes zero, so the plasmon can be many eV wide, and another zero could have counted. Its energy hasn't been tested against measurement."], "structure": {"cell": {"a": 4.238, "c": 6.016}, "sites": [["Sc", "1a", 0, 0, 0], ["Cu", "1d", 0.5, 0.5, 0.5], ["Cu", "4i", 0, 0.5, 0.2684], ["Al", "1b", 0, 0, 0.5], ["Al", "1c", 0.5, 0.5, 0]], "relaxed_in": "r²SCAN", "starting_structure": "a calculated one from the Open Quantum Materials Database"}, "values": {"unscreened_plasma_energy_of_free_electrons_eV": 5.13, "least_unscreened_plasma_energy_over_polarisations_eV": 4.78, "polarisation_of_plasmon_and_onset": "none, as they are those of the mean ε", "lowest_plasmon_eV": 14.59, "interband_onset_eV": null, "reflectance_percent": {"450 nm": 48, "550 nm": 51, "633 nm": 56, "650 nm": 59}, "permittivity_at_633_nm": {"ε1": -5.9, "ε2": 12}, "dip_in_reflectance": {"wavelength_nm": 480, "reflectance_percent": 46}, "interband_ε2": {"0.5 eV": 64, "0.75 eV": 47, "1 eV": 44, "1.25 eV": 38, "1.5 eV": 26, "2 eV": 12, "3 eV": 14, "5 eV": 6.4}, "plasmonic_quality_−ε1/ε2_at_633_nm": 0.5, "colour_CIELAB": {"L*": 77, "a*": 4, "b*": 3, "C*": 5}, "sunlight_absorbed_by_an_opaque_piece_percent": 37, "daylight_through_a_10_nm_film_percent": 34, "width_of_hyperbolic_range_eV": 0.0, "absorption_of_a_small_sphere_in_water_um2_per_um3": {"400 to 700 nm": 18, "700 to 1350 nm": 4.5}, "mean_interband_ε2_from_800_to_2500_nm": 43}, "ground_state": {"method": "r²SCAN", "program": "dft", "energy_above_hull_meV_per_atom": 94, "magnetic_order": "none"}, "notes_on_the_results": {"notes": ["The free electrons' plasma energy is 5.13 eV (5.3 across c and 4.8 along c). The mean ε₁ first rises through zero at 2.49 eV, but with an ε₂ of 12 that is too damped to count as a plasmon. The lowest zero that is sharp, or has little loss, is the plasmon at 14.59 eV.", "Up to 8 eV, the mean ε₂ of the transitions between bands has a local peak of 14 at 3.6 eV. It is already over 1 at 0.3 eV, the lowest energy that is looked at, so no onset is given. A clear window, in which it stays under 1 just above the plasmon, is looked for only where the plasmon lies under 5 eV.", "At 633 nm, by axis, ε is −1.9 + 11i across c and −14 + 13i along c. Depending on the polarisation, it reflects 48% across c and 72% along c, a contrast of 24 points.", "The absorption of a small sphere of it in water has no strong, clear peak between 0.5 and 5 eV, but rises to 79 μm² per μm³ by 5 eV. The sphere's plasmon needs ε₁ near −3.5 and a small ε₂.", "From 2.21 eV to 3.48 eV, ε₁ is negative for one polarisation and positive for another. But to count as hyperbolic it has to be larger in size than ε₂ in both, and no such range is 0.05 eV wide. Within that stretch it comes nearest at 2.64 eV, where ε is 4.7 + 13i across c and −5.7 + 12i along c."]}, "run_times": {"this_property": ["r²SCAN single point with independent-particle optics (8 atoms, 500 k-points, 99 bands, k·p interpolation between the k-points): 1.7 min on 4 vCPUs (Intel Xeon)."]}}